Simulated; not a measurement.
{"property": "binding energies and charge levels of a defect pair", "host": "In₀.₅Ga₀.₅As, with In and Ga in alternate (001) planes (the real alloy is mostly random)", "formula": "InGaAs2", "space_group": "P-4m2", "defect": "Be on a site of Ga next to S on a site of As", "symbol": "Be_Ga–S_As", "method": "The defects' values and the gaps are calculated by DFT, and not measured. The main ones are the hybrid HSE06's, with r²SCAN's beside them where those were obtained. The program is the DFT code, a plane-wave PAW code, at 420 eV, with one mean-value k-point in each supercell. In every functional the cell is held at r²SCAN's lattice, and the host's sites and the distances between them are r²SCAN's. At each charge r²SCAN relaxed many starts in the small cell (sites, bonds made or broken, spins and random moves), and the best of those in the main cell. HSE06 then relaxed the best few at the charges that might be stable, with further starts where a carrier might settle on one atom. In the main cell the lowest states' energies add r²SCAN's change from that k-point to a 2×2×2 mesh. Charged cells have Kumagai and Oba's correction (Phys. Rev. B 89, 195205), by our own code, with the static permittivity. Band edges are the perfect crystal's in the same functional, a hybrid's from a coarse mesh plus r²SCAN's change to a fine one, and they aren't shifted to the measured gap. As a check of the size, r²SCAN's lowest structures were relaxed again in the large cell. There is no spin–orbit coupling, dispersion term or vibrational energy. Each run's spin is collinear and fixed. Open shells with no net spin were tried only on dangling bonds in a covalent crystal, or where some moments had turned over by themselves. Holes on separate anions were mostly tried only with parallel spins, so their net spin is undecided.", "known_error": "Against 60 measured levels of pairs, most of them in Si and none a deep one in an oxide, this method's HSE06 missed by 0.09 eV on average and by at most 0.42, so close levels or spins may be in the wrong order, and 14 of the 60 came out metastable or at or beyond a band's edge. Against 18 measured binding energies HSE06 missed by 0.21 eV on average and by at most 0.74, nearly always binding too strongly. Other functionals' values weren't checked against measurements. Levels in wide-gap oxides and nitrides are probably less sure, since they move with the share of exact exchange. The large cell moved about 95% of r²SCAN's levels and bindings by 0.09 eV or less, though it tends to move a layered host's further. Searching 61 defects again, with three times the random moves, found a lower state in HSE06 for 5 of them, by 0.2 to 0.5 eV, and at 7 of 183 stable charges.", "definitions": "The two parts are nearest neighbours of their kinds of site, and an interstitial lies beside its partner or on an atom beside it. A binding energy is the separate parts' energy less the pair's, so it's positive where they attract. At a fixed charge the parts share it in the cheapest way that their counted states allow, which may leave a hole (h⁺) or an electron (e⁻) to the crystal. At a given Fermi level each has its own stable charge, and electrons come and go at that level. A neutral defect is the lowest of its neutral state and its charged ones with their carriers given to the crystal, at the band's edge or self-trapped. Each charge has the lowest sites, shape and spin that were found for it, so a level may join states on unlike sites. Levels are thermodynamic. Stable charges, structures and unlabelled values are HSE06's. A level at or just beyond an edge is of a localised state, and may lie inside the real gap, above all where HSE06's is too narrow. Another functional's values are for the same charges, from its own valence band, and may lie outside its own gap. They're left out where no such state was obtained in it, or its lowest isn't counted. A state isn't counted if a carrier has over 30% of its weight spread on the far half of the atoms, so shallow, hydrogen-like levels are missing, and such a donor or acceptor shows as charged across the gap. Nor is one in which the host breaks down at an extreme charge, by joining its anions with more holes than the parts bring or by further atoms leaving their sites, though most that have a milder charge's shape do count, as do most pairs with v_O at +2. Such states weren't searched in full. A state's energy is its cell's less the perfect cell's, with its electrons exchanged at the valence band's top and no reservoir for its atoms. Its nearest atoms are in Å from its middle. An atom's moment is the spin in its share of the cell, which can be a neighbour's dangling bond's. A small v is a vacancy.", "notes_with_values_in_HSE06_unless_they_name_another_method": [], "band_gap_eV": {"HSE06": 0.63, "r2SCAN": 0.29}, "binding_energies": {"at_fixed_charge": [{"reaction": "Be_Ga(-1) + S_As(+1) → Be_Ga–S_As(0)", "binding_eV": {"HSE06": 0.39, "r2SCAN": 0.4, "r2SCAN_in_the_large_cell": 0.4}}], "by_fermi_level_in_HSE06": [{"fermi_level": "the valence band's top", "reaction": "Be_Ga(-1) + S_As(+1) → Be_Ga–S_As(0)", "binding_eV": {"HSE06": 0.39}}, {"fermi_level": "mid-gap", "reaction": "Be_Ga(-1) + S_As(+1) → Be_Ga–S_As(0)", "binding_eV": {"HSE06": 0.39}}, {"fermi_level": "the conduction band's bottom", "reaction": "Be_Ga(-1) + S_As(+1) → Be_Ga–S_As(0)", "binding_eV": {"HSE06": 0.39}}], "between_neutral_defects_in_HSE06": {"binding_eV": {"HSE06": 1.02}, "with_their_carriers_in_the_crystal": ["Be_Ga(-1)", "S_As(+1)"]}, "further_apart_in_r2SCAN": {"charge": 0, "about": "Some pairings beyond nearest neighbours, on the nearest pair's kinds of site, each relaxed once at its spin, with no search. A negative energy means that it's bound more strongly.", "pairings": [{"sites_apart_Å": 4.84, "energy_above_the_nearest_pair_eV": {"r2SCAN": 0.17}}, {"sites_apart_Å": 5.01, "energy_above_the_nearest_pair_eV": {"r2SCAN": 0.18}}]}}, "stable_charges_in_HSE06": [0], "charge_transition_levels": [], "parts_alone": {"Be_Ga": {"stable_charges_in_HSE06": [-1], "charge_transition_levels": []}, "S_As": {"stable_charges_in_HSE06": [1], "charge_transition_levels": []}}, "states": [{"method": "HSE06, with r²SCAN's change to the finer mesh in its energy", "charge": 0, "stable_for_fermi_levels_eV": [0.0, 0.63], "net_spin_μB": 0, "structure": "One Be lies on a 4-fold site of Ga, with 1 S at 2.31 Å and 3 As at 2.32 Å. One S lies on a 4-fold site of As, with 1 Be at 2.31 Å, 1 Ga at 2.51 Å and 2 In at 2.63 to 2.64 Å. Those two atoms are 2.31 Å apart.", "energy_eV": {"HSE06": 7645.129}, "of_which_Kumagai_Oba_correction_eV": 0, "nearest_atoms": ["Be 0.97 0.00 0.63", "S -0.97 0.00 -0.63", "As 1.01 -1.92 1.92", "As 1.01 1.92 1.92", "As 2.94 0.01 -0.60", "Ga -3.10 0.00 0.69", "In -1.03 -2.06 -2.27", "In -1.03 2.07 -2.27"]}], "search": {"charges_tried": [-2, -1, 0, 1, 2], "r2SCAN_relaxations_in_the_small_cell": 217, "r2SCAN_relaxations_in_the_main_cell": 11, "HSE06_relaxations": 1}, "host_crystal": {"lattice": "relaxed in r²SCAN", "primitive_cell_Å": ["4.1527 0.0000 0.0000", "0.0000 4.1527 0.0000", "0.0000 0.0000 5.9236"], "atoms_Å": ["In 0.0000 0.0000 0.0000", "Ga 2.0764 2.0764 2.9618", "As 0.0000 2.0764 1.5987", "As 2.0764 0.0000 4.3249"], "static_permittivity_in_r2SCAN_xx_yy_zz": [13.7, 13.7, 13.3], "supercells": {"small": {"atoms": 64, "nearest_image_Å": 11.7}, "main": {"atoms": 216, "nearest_image_Å": 17.6, "matrix": [[3, -3, 0], [3, 3, 0], [0, 0, 3]], "k_point": [0.23, -0.23, -0.25]}, "large": {"atoms": 408, "nearest_image_Å": 24.2}}}, "run_times": ["search of many r²SCAN relaxations, four at a time, in the small cell, 9 runs (64 atoms): 1,150 to 2,970 s each on 16 vCPUs (AMD EPYC).", "r²SCAN relaxation, in the main cell, 14 runs: 7 to 22 s each on one H100.", "HSE06 band edges, in the primitive cell (4 atoms): 13 s on 32 vCPUs (AMD EPYC).", "r²SCAN band edges, in the primitive cell, 2 runs (4 atoms): 5 to 14 s each on 32 vCPUs (AMD EPYC).", "HSE06 relaxation, in the main cell, 2 runs: 20 s each on one H100.", "r²SCAN single point, in the main cell on 2×2×2 k-points, 6 runs: 12 to 13 s each on one H100.", "r²SCAN single point, in the main cell: 5 s on one H100.", "r²SCAN relaxation, in the large cell, 2 runs: 15 to 17 s each on one H100."]}